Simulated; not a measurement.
{"formula": "Mn3Ni2RhP3", "space_group": "Amm2", "property": "Bader charges", "method": {"name": "r²SCAN, with Bader's analysis of the density", "program": "our DFT code", "known_error": "In our tests on over 100 crystals, our DFT code's and VASP's mean charges of an element differed by 0.01 e in the median, and by about 0.3 e at most, in perchlorates, where our DFT code's match a calculation with all the electrons."}, "notes": ["Sites are numbered by element in the order of the structure's list, and are given only where an element's atoms differ by 0.05 e or more.", "A Bader charge is not an oxidation state: in a salt it's usually smaller, and in an alloy it also counts how the atoms share the space.", "Our own script averages the atoms' charges, and gives any maximum of the density on a bond between two like atoms of a non-metal or metalloid to those atoms.", "Electrons between the atoms, as in an electride, count as an atom's unless the density has a maximum there.", "The remaining notes are on the crystal's structure and ground state.", "r²SCAN can give a metal moments that are too large, or that the real one lacks, and can choose the wrong order.", "r²SCAN's large moments on Mn made several metals' volumes over 5% too large in our tests."], "caution": "The crystal's structure or ground state is in some doubt; see the notes after the results.", "values": {"mean_charges_e": {"Mn": 0.95, "Ni": -0.01, "Rh": -0.38, "P": -0.82}, "charges_of_unlike_sites_e": {"Mn1": 0.91, "Mn2": 0.97, "P1": -0.64, "P2": -0.91}, "mean_basin_volumes_Å3": {"Mn": 10.1, "Ni": 10.8, "Rh": 15.1, "P": 15.0}}, "structure": {"cell": {"a": 3.516, "b": 10.459, "c": 6.091}, "sites": [["Mn", "2a", 0, 0, 0], ["Mn", "4d", 0, 0.2079, 0.4068], ["Ni", "4e", 0.5, 0.133, 0.7322], ["Rh", "2b", 0.5, 0, 0.3599], ["P", "2a", 0, 0, 0.6209], ["P", "4e", 0.5, 0.1648, 0.0983]], "relaxed_in": "r²SCAN", "starting_structure": "a calculated one, made by putting other elements into a structure from the Materials Project or the Crystallography Open Database and relaxing it with the learned potential PET-OMat"}, "ground_state": {"method": "r²SCAN", "program": "our DFT code", "energy_above_hull_meV_per_atom": 14, "magnetic_order": "antiferromagnetic"}, "notes_on_the_results": {"notes": ["The remaining notes are on the crystal's structure and ground state.", "Against the structure on which the magnetic orders were first compared, the lowest one's relaxation strains the crystal by up to 1.3% and shifts atoms by up to 0.07 Å."]}, "run_times": {"this_property": ["Our DFT code, r²SCAN single point with Bader charges (18 atoms, 384 k-points, spin-polarised): 47 s on 16 vCPUs (AMD EPYC)."]}}